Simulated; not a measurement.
{"formula": "Sc3SnB", "space_group": "Pm-3m", "property": "Seebeck coefficient against doping and temperature", "of": {"carriers": "electrons"}, "method": {"name": "Boltzmann equation at a constant relaxation time, on HSE06's bands with spin–orbit coupling, as our own script fitted them to its levels and r²SCAN's", "program": "The DFT code and BoltzTraP2 26.3.1", "known_error": "In our tests on five undoped semimetals at 300 K, it had the wrong sign in two, and missed the measured coefficients by 8 to 79 μV/K, while it gave another, Fe₂VAl, a false gap of about 1 eV. In later tests with the DFT code on ScAs and WSi₂, whose bands overlap by over 1 eV, it had the right signs, and missed their small coefficients by up to 7 μV/K. Our only test on a doped crystal whose bands overlap by over 0.1 eV in r²SCAN was Cu₃SbSe₄, which is really a semiconductor, and there it missed measured coefficients by up to 370 μV/K."}, "notes": ["BoltzTraP2 interpolated the bands from 407 k-points that symmetry leaves distinct, and misses further points near the edges by about 4 meV.", "Each mass is that of one parabolic band with as many electrons and the same conductivity or Seebeck coefficient. Those are of the electrons alone, and count the undoped crystal's own among them.", "While one sign of carrier conducts, the coefficient depends on how the relaxation time changes with energy, and not on its length. The second set of values has scattering in proportion to the density of states, which in doped crystals missed measurements by more, nearly always falling short, and sometimes had the wrong sign. Among undoped semimetals it had the measured sign in CoSi, NbP, NbAs, TaAs and ScAs, but on r²SCAN's bands not in Fe₂VAl.", "Doping only moves the Fermi level in the static crystal's bands, which is crude at 10²¹ per cm³. Phonon drag and polarons are left out, and whether the crystal can be so doped or so heated isn't calculated."], "caution": "Some of these results are doubtful; see the notes after them.", "structure": {"cell": {"a": 4.647}, "sites": [["Sc", "3c", 0, 0.5, 0.5], ["Sn", "1a", 0, 0, 0], ["B", "1b", 0.5, 0.5, 0.5]], "relaxed_in": "r²SCAN", "starting_structure": "a measured one from the Crystallography Open Database"}, "values": {"net_doping_per_cm3": [1e+18, 1e+19, 1e+20, 1e+21], "seebeck_coefficient_microvolt_per_K": {"300 K": [22, 21, 16, -17], "600 K": [31, 31, 24, -29], "900 K": [35, 34, 29, -27]}, "seebeck_coefficient_with_scattering_by_density_of_states_microvolt_per_K": {"300 K": [-8, -8, -13, 4], "600 K": [-12, -13, -18, -11], "900 K": [-3, -3, -7, -12]}, "conductivity_over_relaxation_time_1e18_per_ohm_m_s": {"300 K": [39, 39, 38, 48], "600 K": [45, 45, 44, 50], "900 K": [53, 53, 52, 53]}, "undoped_seebeck_coefficient_microvolt_per_K": {"300 K": 22, "600 K": 31, "900 K": 35}, "undoped_seebeck_coefficient_with_scattering_by_density_of_states_microvolt_per_K": {"300 K": -8, "600 K": -12, "900 K": -3}, "undoped_conductivity_over_relaxation_time_1e18_per_ohm_m_s": {"300 K": 39, "600 K": 46, "900 K": 53}, "undoped_carriers_of_each_sign_per_cm3": {"300 K": 1.9e+20, "600 K": 3.1e+20, "900 K": 4.4e+20}, "fermi_level_above_the_conduction_band_bottom_eV": {"300 K": [0.07, 0.07, 0.08, 0.23], "600 K": [0.07, 0.08, 0.09, 0.23], "900 K": [0.08, 0.08, 0.1, 0.22]}, "conductivity_mass_in_electron_masses": {"300 K": [0.24, 0.25, 0.28, 0.59], "600 K": [0.39, 0.39, 0.41, 0.62], "900 K": [0.49, 0.5, 0.51, 0.66]}, "seebeck_mass_in_electron_masses": {"300 K": [0.87, 0.86, 0.8, 0.66], "600 K": [0.9, 0.9, 0.88, 0.81], "900 K": [0.91, 0.91, 0.91, 0.9]}, "highest_power_factor_over_relaxation_time_1e10_W_per_m_K2_s": {"300 K": 1.5, "600 K": 4.1, "900 K": 4.0}, "doping_at_that_power_factor_per_cm3": {"300 K": 7e+20, "600 K": 1e+21, "900 K": 1e+21}, "seebeck_coefficient_at_that_power_factor_microvolt_per_K": {"300 K": -19, "600 K": -29, "900 K": -27}, "overlap_of_these_bands_eV": 0.24}, "ground_state": {"method": "r²SCAN", "program": "dft", "energy_above_hull_meV_per_atom": 0, "magnetic_order": "none"}, "notes_on_the_results": {"notes": ["The bands are r²SCAN's, corrected by a fit to HSE06's own levels at 54 k-points. Near the edges the fit misses a point that is left out of it by about 19 meV, on average.", "The bands have an overlap of 0.24 eV, against an overlap of 0.14 eV in r²SCAN with spin–orbit coupling. A narrow gap or an overlap can change much with the method, and these results with it.", "Within 0.3 eV of their bottom, the conduction bands have minima at a point near k = (0.21, 0, 0) (6 valleys) and at a point near k = (0.1, 0.08, 0) (12 valleys). Here k is in the reciprocal axes of the conventional cell. Near the valence band's top the fit misses one of HSE06's own levels by 41 meV. Near the conduction band's bottom the fit misses one of HSE06's own levels by 47 meV, so a valley there may be only the fit's, and the electrons' masses and coefficients may be well off. Valleys with a barrier of under 15 meV between them count as one.", "If the real crystal has a gap, even HSE06 may leave it too narrow or closed, since the structure was relaxed without one, which can move the bonds that set it.", "The undoped crystal's own electrons and holes change the coefficient by 10 μV/K or more up to 10²⁰ per cm³ at 300 K, up to 10²¹ at 600 K and up to 10²¹ at 900 K, and the second set's often at heavier doping and lower temperature too. Those values, of which some even have their sign reversed, hang on the overlap, and on giving electrons and holes the same relaxation time.", "The undoped values hang on the overlap, and the coefficient above all on the assumption that electrons and holes have the same relaxation time. At 300, 600 and 900 K the two sets disagree even in its sign, so the bands alone don't settle it.", "The highest power factor is sought among the dopings of 10¹⁷ to 10²¹ per cm³ that give the coefficient the carriers' own sign, and leave the Fermi level within 0.5 eV of the overlap. At 600 and 900 K it is still rising at one of those limits. At 300, 600 and 900 K its coefficient is under 100 μV/K in size, so the carriers' own conduction of heat would leave a poor thermoelectric.", "The remaining notes are on the crystal's structure and ground state.", "Its volume ends 5% larger than in the measured structure from which it began, which is beyond the usual error."]}, "run_times": {"this_property": ["r²SCAN+SOC single point with band energies, 4 runs (5 atoms, 500 k-points): from 10 s (bands at 7 k-points) to 16 s (bands at 28 k-points) on 4 vCPUs (AMD EPYC), summing to 51 s.", "r²SCAN+SOC single point with band energies, 4 runs (5 atoms, 500 k-points): from 9 s (bands at 55 k-points) to 11 s (bands at 119 k-points) on 16 vCPUs (AMD EPYC), summing to 38 s.", "Gaussian-process model of a hybrid's correction to the bands, 4 runs: 2 to 3 s each on 4 vCPUs (AMD EPYC), summing to 9 s.", "HSE06+SOC single point with band energies, 3 runs (5 atoms, 5×5×5 k-mesh, light settings): from 4.7 min (bands at 13 k-points) to 6.9 min (bands at 18 k-points) on 16 vCPUs (AMD EPYC), summing to 17 min.", "BoltzTraP2, band interpolation and Boltzmann transport (5 atoms, 6 bands, 407 irreducible k-points): 16 s on 4 vCPUs (AMD EPYC).", "BoltzTraP2, band interpolation and search for valleys (5 atoms, 6 bands, 407 irreducible k-points): 17 s on 4 vCPUs (AMD EPYC).", "Together these used 4.8 vCPU-hours."]}}